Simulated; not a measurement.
{"step": "cyclo[CCHCHCHCH]* → CHCHCHCCH*", "face": "NiSi₂(111)", "about": "Part of a network of reactions for the thermal atomic layer deposition of NiSi2 on itself. The slab was cut from the crystal at rev-vdW-DF2's lattice (a = 5.437 Å), and is 10.9 Å thick, with its lowest 50% of atoms held and Si outermost. In rev-vdW-DF2 it had the lowest surface energy of 18 endings of 9 low-index faces that aren't polar, each in its smallest cell, at chemical potentials midway between those of the film's equilibria with its two neighbouring solids. In rev-vdW-DF2's tests of this slab with Cl, CO and an adatom, a finer k-mesh than the energies' moved an energy of adsorption by up to 0.02 eV (2.5%), a wider cell (where the site was the same) by 0.009 eV (1.1%), and more held layers by 0.01 eV (1.2%), where the percentages are of those energies' mean size.", "method": "Plane-wave PAW DFT in our DFT code. rev-vdW-DF2 made the structures and vibrations, from starts that learned potentials proposed, and r²SCAN+rVV10, optB88-vdW and RPBE are single points on those structures. optB88-vdW is close kin to rev-vdW-DF2, so their agreement shows little, and RPBE has no dispersion, so it binds large fragments too weakly. A star marks what is adsorbed. Each fragment is alone in its cell on a clean face, where a film that grows is crowded and rough. Energies are electronic, with no zero-point energy unless they say so. The slab is Ni36Si72, with its lowest 54 atoms held, in a cell of 1.15 nm² by 27.5 Å, with a dipole correction. Its k-mesh is 2×2 shifted for structures and 3×3 shifted for energies, which are extrapolated from a Gaussian smearing of 0.2 eV. Each energy had a search for lower electronic states. rev-vdW-DF2's also tested for a magnet, and the other methods have spin only where it found one. Wavenumbers are with the slab held still, so by the reduced mass the stretch of a bond to one of its atoms is too low, by up to about half where that atom is much the lighter. Reactants and products are each at their lowest found, and apart, from runs that aren't among those timed here. Atoms count as bonded within 1.22 times the sum of their covalent radii plus 0.1 Å, and hollows of different stacking aren't told apart.", "search": "The learned potential PET-MAD began 18 scans and 40 guesses with the bonds half made, and refined the lowest, which it also tried at 24 other places. Another learned potential climbed from 32 copies of the lowest tops. DFT tried 2 of the lowest paths, and a lower one may exist. Moves between sites and conformers are taken to be faster than the step. One calculator jumped between all these structures, which is the likely cause of any warning on its trajectory's energy.", "known_errors": ["Against 15 barriers of small molecules on Ru, Rh, Ir and NiAl, derived from measurements (three are those of functionals that match molecular beams, one of them RPBE), the mean absolute error was 0.41 eV (46% of the mean size) in rev-vdW-DF2, 0.50 (55%) in r²SCAN+rVV10, 0.35 (39%) in optB88-vdW and 0.16 (18%) in RPBE. On average rev-vdW-DF2 put the 7 from the gas 0.56 eV (77%) too low, the 5 splittings on the surface 0.29 eV (31%) too low and the 3 recombinations 0.28 eV (22%) too high. In rev-vdW-DF2, 29 differences between them of over 0.2 eV (0.87 on average) were 58% off, and 86% had the right sign. So rev-vdW-DF2 missed our pass mark (0.2 eV and 25%, with differences under 50% off and 85% right in sign). RPBE met it. Trends between faces are barely tested. No measured case had a halogen, a precursor or a large ligand, or was on Mo or a silicide.", "A random 162 steps were searched again on PET-MAD alone, about three times as hard and from another seed. In rev-vdW-DF2 its top was over 0.1 eV lower (about 14% of a typical barrier) in 24, and that much higher in 11. Only 10 of the lower ones were converged saddles that lead to the products, and those were at most 0.5 eV lower.", "As a test of the program alone, VASP made r²SCAN+rVV10 single points on the same structures for 1099 steps of smaller fragments without spin. Its barriers differed from our DFT code's by a mean 0.004 eV (0.6% of their mean size), and by at most 0.03."], "outcome": "The top is a saddle that was converged on DFT's forces, with a negative curvature along its mode. DFT relaxations from its two sides gave the structures before and after it. Those could stop at 0.05 eV/Å, so either may be a shelf and no true minimum.", "top_above_the_reactants_eV": {"rev-vdW-DF2": 1.97, "r²SCAN+rVV10": 2.05, "optB88-vdW": 1.89, "RPBE": 2.0, "range": "0.16 eV, 8% of their mean size (0.16 eV without RPBE)"}, "reaction_energy_eV": {"rev-vdW-DF2": 0.74, "r²SCAN+rVV10": 0.75, "optB88-vdW": 0.71, "RPBE": 0.85, "range": "0.14 eV, 18% of their mean size (0.04 eV without RPBE)", "signs": "agree"}, "rates": {"about": "By transition-state theory, at kT/h over the highest in free energy of the top and the two sides, with no tunnelling, diffusion or count of equivalent paths. Where two fragments meet, a constant is per site, and is to be multiplied by both coverages. The adsorbate's atoms vibrate harmonically on a rigid slab, with imaginary modes and those under 50 cm⁻¹ raised to that, which understates the entropy of what is loosely bound.", "°C": [200, 300, 400], "forward": {"rev-vdW-DF2_zero_point_change_to_the_top_eV": -0.09, "rev-vdW-DF2_prefactor_over_the_top_at_300_°C_per_s": "1.2e+13", "log10_rate_constant_per_s": {"rev-vdW-DF2": [-7.0, -3.4, -0.9], "r²SCAN+rVV10": [-7.9, -4.1, -1.5], "optB88-vdW": [-6.1, -2.7, -0.3], "RPBE": [-7.4, -3.7, -1.2], "range": [1.8, 1.4, 1.2], "range_without_RPBE": [1.8, 1.4, 1.2]}}, "backward": {"rev-vdW-DF2_zero_point_change_to_the_top_eV": -0.06, "rev-vdW-DF2_prefactor_over_the_top_at_300_°C_per_s": "1.2e+13", "log10_rate_constant_per_s": {"rev-vdW-DF2": [0.6, 2.8, 4.4], "r²SCAN+rVV10": [-0.3, 2.1, 3.8], "optB88-vdW": [1.1, 3.2, 4.8], "RPBE": [1.3, 3.4, 4.9], "range": [1.6, 1.3, 1.1], "range_without_RPBE": [1.4, 1.1, 1.0]}}}, "in_rev-vdW-DF2": {"apart": {"cyclo[CCHCHCHCH]*": "C to 1 Ni and 1 Si; C to 1 Si (×2)", "CHCHCHCCH*": "C to 1 Ni and 1 Si (×3)"}, "along_the_path": {"before": {"eV_against_the_top_on_the_structures_mesh": -1.1, "parting_C2–C4_Å": 1.56, "bonded": "C to 1 Si (×3)"}, "top": {"eV_against_the_top_on_the_structures_mesh": 0.0, "parting_C2–C4_Å": 2.33, "bonded": "C to 1 Si (×3)"}, "after": {"eV_against_the_top_on_the_structures_mesh": -1.1, "parting_C2–C4_Å": 3.18, "bonded": "C to 1 Ni and 1 Si (×2); C to 1 Si"}}, "at_the_top": {"bonds_to_the_slab_Å": {"C1–Si(s)": [1.89], "C2–Si(s)": [1.92], "C4–Si(s)": [1.91]}, "own_bonds_Å": {"C1–C2": 1.44, "C2–H3": 1.1, "C4–H5": 1.1, "C4–C6": 1.44, "C6–H7": 1.1, "C1–C8": 1.45, "C6–C8": 1.37, "C8–H9": 1.09}, "bader_charge_e": -1.86, "bader_charges_e": {"C1": -0.68, "C2": -0.65, "H3": 0.06, "C4": -0.69, "H5": 0.05, "C6": -0.02, "H7": 0.05, "C8": -0.03, "H9": 0.05}, "work_function_eV": {"clean": 4.74, "with_it": 4.2}, "largest_move_of_a_slab_atom_Å": 0.24, "wavenumbers_cm-1": "438i 135 145 235 277 319 380 484 555 609 697 750 786 826 904 1016 1026 1087 1143 1155 1217 1352 1449 2961 3013 3036 3089", "structure_Å": "C1 0.00 0.00 1.40; C2 -1.43 0.06 1.49; H3 -1.84 0.14 2.51; C4 -1.16 2.35 1.83; H5 -1.96 2.94 2.30; C6 0.01 2.04 2.60; H7 0.41 2.76 3.33; C8 0.67 0.87 2.34; H9 1.67 0.65 2.73; Si(s) 1.10 -0.60 -0.02; Si(s) -2.56 -0.48 0.04; Si(s) -0.85 2.81 0.00"}}, "run_times": ["a search for a fragment's poses with the learned potential PET-MAD (117 atoms): 951 s on 16 vCPUs (AMD EPYC).", "a search for a step's saddles with the learned potential PET-MAD (117 atoms): 1,102 s on 16 vCPUs (AMD EPYC).", "rev-vdW-DF2 search for a saddle and its ends in our DFT code, with the learned potential PET-MAD choosing the steps (117 atoms): 949 s on 16 vCPUs (AMD EPYC).", "rev-vdW-DF2 relaxation of a slab in our DFT code (108 atoms): 33 s on 16 vCPUs (AMD EPYC).", "rev-vdW-DF2 single point on a slab in our DFT code, with a search for lower electronic states, 3 runs (108 to 117 atoms): 26 to 386 s each on 16 vCPUs (AMD EPYC).", "r²SCAN+rVV10 single point on a slab in our DFT code, with a search for lower electronic states, 2 runs (108 to 117 atoms): 128 to 326 s each on 16 vCPUs (AMD EPYC, Intel Xeon).", "optB88-vdW single point on a slab in our DFT code, with a search for lower electronic states, 2 runs (108 to 117 atoms): 47 to 73 s each on 16 vCPUs (AMD EPYC).", "RPBE single point on a slab in our DFT code, with a search for lower electronic states, 2 runs (108 to 117 atoms): 45 to 81 s each on 16 vCPUs (AMD EPYC).", "searches for saddles and their ends with a learned potential, and not DFT (117 atoms): 18 s on one shared H100.", "rev-vdW-DF2 force constants of an adsorbate by finite differences in our DFT code, 2 runs (117 atoms): 630 to 884 s each on 16 vCPUs (AMD EPYC)."]}